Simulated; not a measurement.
{"formula": "InGaAs2", "space_group": "P-4m2", "property": "Seebeck coefficient against doping and temperature", "of": {"carriers": "electrons"}, "method": {"name": "Boltzmann equation at a constant relaxation time, on HSE06's bands with spin–orbit coupling, as our own script fitted them to its levels and r²SCAN's", "program": "The DFT code and BoltzTraP2 26.3.1", "known_error": "In our tests on 16 doped crystals with gaps under 1 eV in r²SCAN, it missed 66 measured coefficients by 20 μV/K in the median, and nine in ten by under 70."}, "notes": ["BoltzTraP2 interpolated the bands from 161 k-points that symmetry leaves distinct, and misses further points near the edges by about 1 meV.", "The undoped values hang on the gap, and the coefficient above all on the assumption that electrons and holes have the same relaxation time. At 300 and 600 K they hold only for a perfect crystal, since a real one's defects can outnumber so few carriers. At 300 K the coefficient can be tens of μV/K off, since the sums count no state over 18 kT from the Fermi level.", "Each mass is that of one parabolic band with as many electrons and the same conductivity or Seebeck coefficient. Those are of the electrons alone, and count the undoped crystal's own among them.", "The values without an axis are for grains of all orientations side by side.", "While one sign of carrier conducts, the coefficient depends on how the relaxation time changes with energy, and not on its length. The second set of values has scattering in proportion to the density of states, which in doped crystals missed measurements by more, nearly always falling short, and sometimes had the wrong sign.", "Doping only moves the Fermi level in the static crystal's bands, which is crude at 10²¹ per cm³. Phonon drag and polarons are left out, and whether the crystal can be so doped or so heated isn't calculated."], "caution": "Some of these results are doubtful; see the notes after them.", "structure": {"cell": {"a": 4.136, "c": 5.898}, "sites": [["In", "1a", 0, 0, 0], ["Ga", "1c", 0.5, 0.5, 0.5], ["As", "2g", 0, 0.5, 0.2702]], "relaxed_in": "r²SCAN+rVV10", "starting_structure": "a calculated one from the Materials Project"}, "values": {"net_doping_per_cm3": [1e+18, 1e+19, 1e+20, 1e+21], "seebeck_coefficient_microvolt_per_K": {"300 K": [-122, -37, null, null], "600 K": [-204, -76, null, null], "900 K": [-257, -118, null, null]}, "seebeck_coefficient_with_scattering_by_density_of_states_microvolt_per_K": {"300 K": [-74, -8, null, null], "600 K": [-139, -21, null, null], "900 K": [-186, -41, null, null]}, "seebeck_coefficient_by_axis_microvolt_per_K": {"a": {"300 K": [-122, -37, null, null], "600 K": [-203, -76, null, null], "900 K": [-256, -118, null, null]}, "c": {"300 K": [-123, -38, null, null], "600 K": [-205, -77, null, null], "900 K": [-258, -119, null, null]}}, "conductivity_over_relaxation_time_1e18_per_ohm_m_s": {"300 K": [0.52, 3.5, null, null], "600 K": [0.46, 3.4, null, null], "900 K": [0.42, 3.2, null, null]}, "conductivity_over_relaxation_time_by_axis_1e18_per_ohm_m_s": {"a": {"300 K": [0.56, 3.7, null, null], "600 K": [0.49, 3.6, null, null], "900 K": [0.44, 3.3, null, null]}, "c": {"300 K": [0.46, 3.2, null, null], "600 K": [0.41, 3.0, null, null], "900 K": [0.37, 2.8, null, null]}}, "undoped_seebeck_coefficient_microvolt_per_K": {"300 K": -792, "600 K": -401, "900 K": -260}, "undoped_seebeck_coefficient_with_scattering_by_density_of_states_microvolt_per_K": {"300 K": -1001, "600 K": -495, "900 K": -320}, "undoped_seebeck_coefficient_by_axis_microvolt_per_K": {"a": {"300 K": -766, "600 K": -399, "900 K": -260}, "c": {"300 K": -857, "600 K": -408, "900 K": -260}}, "undoped_conductivity_over_relaxation_time_1e18_per_ohm_m_s": {"300 K": 6e-06, "600 K": 0.0069, "900 K": 0.093}, "undoped_conductivity_over_relaxation_time_by_axis_1e18_per_ohm_m_s": {"a": {"300 K": 6.4e-06, "600 K": 0.0073, "900 K": 0.098}, "c": {"300 K": 5.1e-06, "600 K": 0.006, "900 K": 0.082}}, "undoped_carriers_of_each_sign_per_cm3": {"300 K": 9000000000000.0, "600 K": 1.2e+16, "900 K": 1.9e+17}, "fermi_level_above_the_conduction_band_bottom_eV": {"300 K": [0.07, 0.28, null, null], "600 K": [0.03, 0.27, null, null], "900 K": [-0.02, 0.24, null, null]}, "conductivity_mass_in_electron_masses": {"300 K": [0.054, 0.08, null, null], "600 K": [0.061, 0.083, null, null], "900 K": [0.069, 0.089, null, null]}, "seebeck_mass_in_electron_masses": {"300 K": [0.046, 0.058, null, null], "600 K": [0.05, 0.061, null, null], "900 K": [0.055, 0.068, null, null]}, "highest_power_factor_over_relaxation_time_1e10_W_per_m_K2_s": {"300 K": 0.79, "600 K": 2.5, "900 K": 7.5}, "doping_at_that_power_factor_per_cm3": {"300 K": 8e+17, "600 K": 4e+19, "900 K": 4e+19}, "seebeck_coefficient_at_that_power_factor_microvolt_per_K": {"300 K": -134, "600 K": -54, "900 K": -91}, "with_a_coefficient_of_at_least_100_microvolt_per_K": {"highest_power_factor_over_relaxation_time_1e10_W_per_m_K2_s": {"600 K": 2.2, "900 K": 4.7}, "doping_at_that_power_factor_per_cm3": {"600 K": 3e+18, "900 K": 2e+19}, "seebeck_coefficient_at_that_power_factor_microvolt_per_K": {"600 K": -132, "900 K": -101}}, "gap_of_these_bands_eV": 0.59}, "ground_state": {"method": "r²SCAN+rVV10", "program": "dft", "energy_above_hull_meV_per_atom": 23, "magnetic_order": "none"}, "notes_on_the_results": {"notes": ["The bands are r²SCAN's, corrected by a fit to HSE06's own levels at 63 k-points. Near the edges the fit misses a point that is left out of it by about 2 meV, on average.", "The bands have a gap of 0.59 eV, against a gap of 0.27 eV in r²SCAN with spin–orbit coupling.", "Within 0.3 eV of their bottom, the conduction bands have minima at Γ (one valley).", "A null Seebeck coefficient at one doping is where the Fermi level would lie over 0.5 eV beyond the gap, which wasn't calculated.", "The highest power factor is sought among the dopings of 10¹⁷ to 10²¹ per cm³ that give the coefficient the carriers' own sign, and leave the Fermi level within 0.5 eV of the gap. At 600 and 900 K it is still rising at one of those limits. At 600 and 900 K its coefficient is under 100 μV/K in size, so the carriers' own conduction of heat would leave a poor thermoelectric.", "The remaining notes are on the crystal's structure and ground state.", "Another structure of this formula, one from Alexandria in space group I-42d, lies 15 meV per atom below the crystal.", "In r²SCAN+rVV10, a gap as narrow as this crystal's is often half the real one, or less."]}, "run_times": {"this_property": ["r²SCAN single point, 2 runs (4 atoms): 5 s (96 k-points) and 10 s (392 k-points) on 4 vCPUs (AMD EPYC).", "r²SCAN single point with band energies, 3 runs (4 atoms, 216 k-points): from 6 s (bands at 3 k-points) to 14 s (bands at 138 k-points) on 4 vCPUs (AMD EPYC), summing to 27 s.", "r²SCAN+SOC single point with band energies, 3 runs (4 atoms, 245 k-points): from 18 s (bands at 26 k-points) to 21 s (bands at 50 k-points) on 4 vCPUs (AMD EPYC), summing to 57 s.", "r²SCAN+SOC single point with band energies, 2 runs (4 atoms, 245 k-points): 10 s (bands at 70 k-points) and 11 s (bands at 69 k-points) on 16 vCPUs (AMD EPYC).", "Gaussian-process model of a hybrid's correction to the bands, 3 runs: 1 s each on 4 vCPUs (Intel Xeon), summing to 3 s.", "HSE06+SOC single point with band energies, 2 runs (4 atoms, 64 k-points, light settings): 64 s (bands at 20 k-points) and 82 s (bands at 28 k-points) on 16 vCPUs (AMD EPYC).", "BoltzTraP2, band interpolation and Boltzmann transport (4 atoms, 10 bands, 161 irreducible k-points): 11 s on 4 vCPUs (Intel Xeon).", "BoltzTraP2, band interpolation and search for valleys (4 atoms, 10 bands, 161 irreducible k-points): 11 s on 4 vCPUs (Intel Xeon).", "Together these used 53 vCPU-minutes."]}}